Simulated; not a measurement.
{"property": "binding of a point defect to a dislocation", "host": "Si", "host_structure": "diamond-cubic", "dislocation": "90° Shockley partial", "burgers_vector": "1/6⟨112⟩, 2.22 Å long", "line": "⟨110⟩", "glide_plane": "{111}", "form": "glide set, with the single-period reconstruction, which in r²SCAN lies 0.06 eV/Å above the lowest form found", "defect": "interstitial Zr", "series": ["Interstitials at the 90° Shockley partial (single period) in Si, by defect", "Interstitial Zr at the dislocations of Si, by dislocation", "Interstitial Zr at the 90° Shockley partial (single period) in diamond-cubic elements, by host"], "definition": "The defect's energy in the perfect crystal less that at its best place found at the core, each over the same cell without it, so that a positive value means attraction. The defect is defined by the atoms added and removed, and may take any shape. The main value has the Fermi level at the middle of each method's own gap, and on each side the charge that HSE06 makes stable there, among those found. The cores' own bands keep their filling.", "cell": "A periodic cell of 576 atoms, 15.4 Å long along the line, has two straight dislocations of opposite sign, joined by a ribbon of intrinsic stacking fault. Each lies 19 Å from the nearest other, and the cell was strained to cancel its mean stress, except along the line. One dislocation takes the defect.", "method": "Plane-wave PAW DFT in our DFT code, at 0 K, with no vibrations or spin–orbit coupling. Every run has a cutoff of 330 eV (the middle of its fade, and below the program's default for many elements) and Gaussian smearing of 0.01 eV. r²SCAN relaxed the structures, at its own lattice. The values in HSE06 and a dielectric-dependent r²SCAN hybrid (8.5% exact exchange, which is 1/ε∞ in r²SCAN) are single points on those. Each supercell's energy follows our DFT code's search for lower electronic states, magnetic ones included. The reference is a perfect supercell of 576 atoms with the same length along the line. Forces are under 0.02 eV/Å, at the k-point (¼, ¼, ¼). Charged cells have Kumagai and Oba's correction, with r²SCAN's static permittivity (a mean of 11.7), and the two cells are aligned by the potential at the atoms farthest from the cores. A charge counts only where our own test finds its carriers bound to the defect, and not spread through the cell or along a core. A carrier that only a hybrid's own relaxation would trap is missed.", "search": "At the core the learned potential PET-MAD made 96 relaxations, from unlike hollows and other places and from random leaps. At each charge of the main search another learned potential relaxed 76 starts. In 216 more in all, the interstitial had changed places with a near atom. DFT relaxed 25 structures: the lowest of those, and at other charges its own lowest. The perfect crystal was searched likewise, with 6 in DFT.", "known_errors": "This kind of calculation missed its small check against measurements. In Si, r²SCAN binds neutral O 44% and neutral B 90% more strongly than measured, and neutral Au 53% more weakly, though measurements average over sites. A weaker check of sites, mostly against images of nitride alloys, passed with 9 of 10: in eight cases in GaN, AlN and diamond (four from one experiment) r²SCAN puts the solute on the observed side of the core, as its size alone would, and in GaN it picks the dislocation that gathers more Al, but not the one that gathers more Mg. Binding energies in other hosts, and the charge levels, are unchecked. In 15 repeats, a cell with 1.8 times the atoms changed r²SCAN's binding by 0.025 eV (3%) on average, and by up to 0.08 eV (20%) for a charged dopant in GaAs. In 5, a longer line changed it by 0.016 eV (1%) on average. In 29 random cases, two searches from different seeds, one twice as wide and neither with exchanges of atoms, gave main values within 0.05 eV in 25. For a vacancy and an interstitial in SiC they differed by 0.6 and 0.7 eV (19 and 66%). In 6 cases the energy at some charge differed by over 0.1 eV, so the other charges and the levels are less sure. On 67 bindings in 14 semiconductors, r²SCAN in VASP differed by 0.024 eV (2%) on average, and at most by 0.18 eV (43%), for Cu in InP. That leaves out five in which VASP ended in another spin state, and those in which it gave no value. In 58 tests of r²SCAN, PBEsol and RPBE on small cells, these settings gave forces within 0.5% of those at 600 eV with the default cores.", "doubts": ["Some of these results are doubtful; see the notes after them."], "charge": {"at_the_core": 1, "in_the_perfect_crystal": 1}, "binding_energy_eV": {"r²SCAN": 1.26, "HSE06": 1.25, "dielectric-dependent r²SCAN hybrid": 1.23}, "agreement": "All find attraction. They span 0.03 eV, or 2% of their mean size.", "by_charge": {"+3": {"r²SCAN at the core": "not calculated", "r²SCAN in the perfect crystal": "10 Si at 2.51–2.87 Å, 1.0 μB, and metastable, as freeing carriers to a band gains 0.21 eV"}, "+2": {"r²SCAN at the core": "10 Si at 2.47–3.07 Å, 0.0 μB", "r²SCAN in the perfect crystal": "10 Si at 2.48–2.88 Å, 0.0 μB, and metastable, as freeing carriers to a band gains 0.08 eV"}, "+1": {"r²SCAN at the core": "11 Si at 2.46–3.04 Å, 1.0 μB", "r²SCAN in the perfect crystal": "10 Si at 2.52–2.81 Å, 3.0 μB", "binding_eV": {"r²SCAN": 1.26, "HSE06": 1.25}}, "0": {"r²SCAN at the core": "11 Si at 2.46–3.04 Å, 0.0 μB", "r²SCAN in the perfect crystal": "10 Si at 2.49–2.88 Å, 0.0 μB", "binding_eV": {"r²SCAN": 1.54, "HSE06": 1.62}}, "−1": {"r²SCAN at the core": "10 Si at 2.57–2.95 Å, 1.0 μB, but not stable while the clean core is neutral, so the core itself may hold these carriers", "r²SCAN in the perfect crystal": "10 Si at 2.49–2.83 Å, 1.0 μB"}, "−2": {"r²SCAN at the core": "leaves electrons in a band", "r²SCAN in the perfect crystal": "10 Si at 2.50–2.81 Å, 0.0 μB, and metastable, as freeing carriers to a band gains 0.16 eV"}}, "charge_levels": {"about": "Transitions between the charges that count, in eV above the perfect crystal's valence edge, so with no shallow, hydrogen-like ones. HSE06 has only the charges that r²SCAN makes stable, or nearly so, in or near its gap, at the core or in the crystal. The core's are given only within the window in which the clean core stays neutral, as judged by the clean array's bands and by opening a bond to trap two carriers.", "r²SCAN": {"crystal's_gap": 0.77, "in_the_perfect_crystal": {"+1/0": 0.64, "0/−1": 0.7}, "window": [0.08, 0.59], "at_the_core": {"+2/+1": 0.13, "+1/0": 0.36}, "binding_eV_with_the_Fermi_level_at_the_window's_ends": [1.31, 1.48]}, "HSE06": {"crystal's_gap": 1.15, "in_the_perfect_crystal": {"+3/+2": 0.01, "+2/+1": 0.16, "+1/0": 0.95, "0/−1": 1.07}, "window": [0.1, 0.98], "at_the_core": {"+2/+1": 0.36, "+1/0": 0.58}, "binding_eV_with_the_Fermi_level_at_the_window's_ends": [1.45, 1.62]}}, "by_place": {"about": "r²SCAN's binding at each unlike place that it relaxed, with the charge +1 there and in the perfect crystal.", "columns": ["x from the core's middle (Å)", "y", "the clean site's volume (% over the crystal's)", "nearest atoms", "binding (eV)"], "rows": [[-0.1, 1.3, 1.8, "11 Si at 2.46–3.04 Å, with 1 μB, for 3 in the crystal", 1.26], [-2.9, 1.0, 0.9, "10 Si at 2.56–2.98 Å, with 1 μB, for 3 in the crystal", 1.03], [0.4, 1.1, 2.1, "10 Si at 2.42–2.98 Å, with 1 μB, for 3 in the crystal", 0.99], [3.1, 1.1, 0.9, "10 Si at 2.59–3.18 Å, with 1 μB, for 3 in the crystal", 0.89], [3.2, 1.1, 0.5, "10 Si at 2.52–3.06 Å, with 1 μB, for 3 in the crystal", 0.87], [3.5, -1.3, -0.8, "10 Si at 2.52–2.99 Å, with 1 μB, for 3 in the crystal", 0.34], [-0.5, 4.2, 4.8, "10 Si at 2.51–2.90 Å", 0.34]]}, "structures_in_r²SCAN": {"about": "Of the main states. Atoms are given in Å from the guest, with z along the line, and at the core y normal to {111}. The crystal's nearest neighbours are 2.36 Å apart. An interstitial's clean site is the six nearest atoms of the clean cell. A Löwdin charge depends on its basis, and suits only a comparison of the two places.", "clean_core": {"period_ang": 3.85, "in_7.70_ang_of_line": {"rings_of_3_4_5_or_7_atoms": {"5": 2, "7": 6}, "atoms_without_their_four_usual_neighbours": {}}, "shortest_and_longest_bonds_ang": {"Si–Si": [2.31, 2.45]}, "least_and_greatest_bond_angle_deg": [97, 134]}, "at_the_core": {"ang_from_the_core's_middle": 1.3, "side": "away from the extra half-plane (stretched)", "clean_site's_Voronoi_volume_percent_over_the_crystal's": 1.8, "electron's_potential_energy_at_the_clean_site_over_the_far_atoms'_eV": -0.15, "nearest_atoms": "11 Si at 2.46–3.04 Å", "host_atoms_that_moved_over_0.3_bonds": 0, "Lowdin_charge_e": 0.39, "moment_added_to_the_cell_muB": 1.0, "guest's_Hirshfeld_moment_muB": 0.24, "charge_correction_eV": 0.06, "atoms": ["Zr 0.00 0.00 0.00", "Si -1.24 -2.12 -0.14", "Si 2.16 1.58 0.10", "Si 2.53 -0.86 0.29", "Si 1.42 -1.63 -1.66", "Si -1.66 1.40 1.91", "Si -1.57 1.42 -1.99", "Si -2.17 -0.96 1.76", "Si 0.83 2.17 -1.89", "Si -1.82 -0.97 -2.20", "Si 1.15 -1.67 2.25", "Si 0.78 2.15 2.01", "Si -2.72 2.24 -0.05", "Si -1.02 -1.85 3.54"]}, "in_the_perfect_crystal": {"nearest_atoms": "10 Si at 2.52–2.81 Å", "host_atoms_that_moved_over_0.3_bonds": 0, "Lowdin_charge_e": 0.15, "moment_added_to_the_cell_muB": 3.0, "guest's_Hirshfeld_moment_muB": 0.88, "charge_correction_eV": 0.07, "atoms": ["Zr 0.00 0.00 0.00", "Si 1.19 -0.84 -2.06", "Si 1.19 -0.84 2.06", "Si 0.00 2.53 0.00", "Si -2.38 -0.84 0.00", "Si 1.15 1.62 -1.99", "Si 1.15 1.62 1.99", "Si -1.15 -1.63 -1.99", "Si -2.30 1.62 0.00", "Si -1.15 -1.63 1.99", "Si 2.30 -1.63 0.00"]}}, "notes_on_the_results": {"doubts": ["With the guest taken out again, the dislocation relaxed up to 0.42 eV below the clean cell in r²SCAN. In every method such a fall is taken off the binding of each state whose core has changed in that way, which the main one's hasn't. A state that is only about halfway there is unsure by the whole fall, and a level includes any difference between its two charges' falls."]}, "run_times": ["r²SCAN relaxation of the host alone in the dipole's cell, with a search for lower electronic states, in our DFT code (576 atoms): 340 s on 32 vCPUs (AMD EPYC).", "a search of a defect's sites and shapes, with the learned potential PET-MAD, 2 runs (576 atoms): 297 to 358 s each on 16 vCPUs (AMD EPYC, Intel Xeon).", "r²SCAN relaxation of the defect in the dipole's cell, with a search for lower electronic states, in our DFT code, 25 runs (577 atoms): 45 to 180 s each on one H100.", "relaxations with a learned potential, and not DFT, 21 runs (577 atoms): 6 to 23 s each on one shared H100.", "r²SCAN relaxation of the host after the guest has left, in the dipole's cell, with a search for lower electronic states, in our DFT code, 4 runs (576 atoms): 24 to 30 s each on one H100.", "HSE06 single point of the defect in the dipole's cell, with a search for lower electronic states, in our DFT code, 4 runs (577 atoms): 61 to 71 s each on one H100.", "HSE06 single point of the host alone in the dipole's cell, with a search for lower electronic states, in our DFT code (576 atoms): 47 s on one H200.", "HSE06 single point of the host after the guest has left, in the dipole's cell, with a search for lower electronic states, in our DFT code (576 atoms): 45 s on one H100.", "r²SCAN relaxation of carriers that the clean core traps, in the dipole's cell, with a search for lower electronic states, in our DFT code, 2 runs (576 atoms): 328 to 1,663 s each on 32 vCPUs (AMD EPYC).", "dielectric-dependent r²SCAN hybrid single point of the defect in the dipole's cell, with a search for lower electronic states, in our DFT code (577 atoms): 75 s on one H100.", "dielectric-dependent r²SCAN hybrid single point of the host alone in the dipole's cell, with a search for lower electronic states, in our DFT code (576 atoms): 59 s on one H200.", "r²SCAN relaxation of the host alone in the perfect supercell, with a search for lower electronic states, in our DFT code (576 atoms): 321 s on 32 vCPUs (AMD EPYC).", "r²SCAN relaxation of the defect in the perfect supercell, with a search for lower electronic states, in our DFT code, 6 runs (577 atoms): 50 to 135 s each on one H100.", "HSE06 single point of the defect in the perfect supercell, with a search for lower electronic states, in our DFT code, 6 runs (577 atoms): 56 to 258 s each on one H100.", "HSE06 single point of the host alone in the perfect supercell, with a search for lower electronic states, in our DFT code (576 atoms): 47 s on one H100.", "dielectric-dependent r²SCAN hybrid single point of the defect in the perfect supercell, with a search for lower electronic states, in our DFT code (577 atoms): 116 s on one H100.", "dielectric-dependent r²SCAN hybrid single point of the host alone in the perfect supercell, with a search for lower electronic states, in our DFT code (576 atoms): 56 s on one H200."]}